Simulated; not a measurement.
{"formula": "Tl2BiF5", "space_group": "Immm", "property": "band gap", "method": {"name": "HSE06, without phonons or spin–orbit coupling, but for the values that name the coupling", "program": "dft", "known_error": "In our tests on ten halides of Tl or Pb, HSE06 without spin–orbit coupling missed the measured gap by 0.3 eV on average, either way."}, "notes": ["HSE06's band edges were sought on its k-mesh, at points where the ground state's bands lie at or near their edges, and where its own levels pointed to a narrower gap. So a place that symmetry doesn't fix is usually taken from those bands, and is only rough.", "The change that spin–orbit coupling makes to the gap is from HSE06 made self-consistent with it.", "In our tests on five halides of Tl or Pb, HSE06's gap with the coupling was 0.4 to 1.0 eV narrower than the measured one.", "Coordinates of k are in the reciprocal axes of the conventional cell."], "structure": {"cell": {"a": 4.571, "b": 6.358, "c": 11.631}, "sites": [["Tl", "4i", 0, 0, 0.3357], ["Bi", "2a", 0, 0, 0], ["F", "2b", 0, 0.5, 0.5], ["F", "8l", 0, 0.2359, 0.1452]], "relaxed_in": "r²SCAN", "starting_structure": "a calculated one from the Alexandria database"}, "values": {"band_gap_eV": 4.68, "gap_type": "indirect", "valence_top_at": "near k = (0.5, 0.5, 0.5)", "conduction_bottom_at": "zone-boundary point k = (0.5, 0, 0.5)", "least_direct_gap_eV": 4.74, "least_direct_gap_at": "zone-boundary point k = (0.5, 0, 0.5)", "band_gap_with_spin_orbit_eV": 3.95, "gap_type_with_spin_orbit": "indirect, but nearly direct", "least_direct_gap_with_spin_orbit_eV": 3.96}, "ground_state": {"method": "r²SCAN", "program": "dft", "energy_above_hull_meV_per_atom": 50, "band_gap_eV": 3.99, "band_gap_with_spin_orbit_eV": 3.26, "magnetic_order": "none"}, "notes_on_the_results": {"notes": ["The remaining notes are on the crystal's structure and ground state.", "The crystal's relaxation began in space group P-1 with 8 atoms in the primitive cell, and ended within 0.03 Å of the higher symmetry of space group Immm.", "Another structure of this formula, one from Alexandria in space group Pnma, lies 35 meV per atom below the crystal."]}, "run_times": {"this_property": ["HSE06 single point with band energies, 2 runs (8 atoms, 36 k-points): 11 s (bands at 2 k-points) and 14 s (bands at 5 k-points) on 16 vCPUs (Intel Xeon).", "HSE06+SOC single point with band energies (8 atoms, 36 k-points, bands at 2 k-points): 68 s on 16 vCPUs (Intel Xeon).", "Together these used 25 vCPU-minutes."]}}